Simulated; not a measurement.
{"formula": "CuMn4S8", "space_group": "F-43m", "property": "magnetocrystalline anisotropy and orbital moments", "method": {"name": "r²SCAN with spin–orbit coupling, by second variation with a local stand-in for r²SCAN's exchange–correlation kernel in the spins' response", "program": "dft", "known_error": "We haven't tested its orbital moments against measurements."}, "notes": ["These values belong to the calculated collinear order, which may well not be the real one, and another order would have others.", "Orbital moments are means over a site's atoms, within atomic spheres, in second variation, and positive where parallel to the atom's spin.", "The finest k-mesh has 216 points, with 132 empty bands and a smearing of 0.1 eV.", "An element's sites are numbered as they come in the structure.", "The remaining notes are on the crystal's structure and ground state.", "Without a U, r²SCAN can turn an insulating sulfide or selenide with moments into a metal, as r²SCAN did GaV₄S₈ in our tests, though most such metals had no gap in HSE06 either.", "r²SCAN can give a metal moments that are too large, or that the real one lacks, and can choose the wrong order."], "values": {"anisotropy_constant_MJ_per_m3": null, "spin_magnetisation_T": 0.65, "orbital_moments_μB": {"spins along a": {"Cu": 0.011}}}, "structure": {"cell": {"a": 9.762}, "sites": [["Cu", "4a", 0, 0, 0], ["Mn", "16e", 0.3784, 0.3784, 0.3784], ["S", "16e", 0.1329, 0.1329, 0.1329], ["S", "16e", 0.619, 0.619, 0.619]], "relaxed_in": "r²SCAN", "starting_structure": "a calculated one from the Alexandria database"}, "ground_state": {"method": "r²SCAN", "program": "dft", "energy_above_hull_meV_per_atom": 6, "magnetic_order": "ferromagnetic"}, "notes_on_the_results": {"notes": ["Spin–orbit coupling is added to the collinear state by second variation. In r²SCAN the spin moments within atomic spheres are Cu −0.11, Mn 3.27, S1 −0.09, S2 −0.11 μB.", "The crystal and its order are cubic, so to second order in the coupling no direction is favoured. The fourth-order constant that is left isn't calculated. In a metal it is usually some hundredths of a MJ/m³, but can be much more where an atom has a large orbital moment."]}, "run_times": {"this_property": ["r²SCAN single point with force-theorem magnetic anisotropy (13 atoms, 6×6×6 k-mesh, spin-polarised): 2.7 min on 4 vCPUs (Intel Xeon)."]}}